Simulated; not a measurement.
{"formula": "W5RuPt4", "space_group": "P4/mmm", "property": "Bader charges", "method": {"name": "r²SCAN, with Bader's analysis of the density", "program": "our DFT code", "known_error": "In our tests on over 100 crystals, our DFT code's and VASP's mean charges of an element differed by 0.01 e in the median, and by about 0.3 e at most, in perchlorates, where our DFT code's match a calculation with all the electrons."}, "notes": ["Sites are numbered by element in the order of the structure's list, and are given only where an element's atoms differ by 0.05 e or more.", "A Bader charge is not an oxidation state: in a salt it's usually smaller, and in an alloy it also counts how the atoms share the space.", "Our own script averages the atoms' charges, and gives any maximum of the density on a bond between two like atoms of a non-metal or metalloid to those atoms.", "Electrons between the atoms, as in an electride, count as an atom's unless the density has a maximum there.", "The values leave out spin–orbit coupling."], "values": {"mean_charges_e": {"W": 0.79, "Ru": -0.59, "Pt": -0.84}, "charges_of_unlike_sites_e": {"W1": 0.84, "W2": 0.85, "W3": 0.71}, "mean_basin_volumes_Å3": {"W": 13.8, "Ru": 14.7, "Pt": 17.0}}, "structure": {"cell": {"a": 2.731, "c": 20.335}, "sites": [["W", "1a", 0, 0, 0], ["W", "2g", 0, 0, 0.2029], ["W", "2g", 0, 0, 0.4068], ["Ru", "1d", 0.5, 0.5, 0.5], ["Pt", "2h", 0.5, 0.5, 0.1013], ["Pt", "2h", 0.5, 0.5, 0.3033]], "relaxed_in": "r²SCAN", "starting_structure": "a calculated one from the Alexandria database"}, "ground_state": {"method": "r²SCAN", "program": "our DFT code", "energy_above_hull_meV_per_atom": 90, "magnetic_order": "none"}, "run_times": {"this_property": ["Our DFT code, r²SCAN single point with Bader charges (10 atoms, 676 k-points): 77 s on 4 vCPUs (Intel Xeon)."]}}